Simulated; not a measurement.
{"formula": "MgTiV(PO4)3", "space_group": "Cc", "property": "refractive index and optical absorption", "method": {"name": "r²SCAN+U by independent particles, moved to HSE06's gap, without excitons, local fields, phonons or spin–orbit coupling", "program": "dft", "known_error": "We have no test on magnets, and in our tests on 54 other crystals with direct gaps over 1.2 eV, it missed the refractive index measured below the gap by 3% on average."}, "notes": ["In a magnet one shift for all transitions is crude, and those within an ion's own shell, which colour many such crystals, are missing.", "The onsets share the error of HSE06's gap. In our tests on seven magnetic oxides of Ti or V, HSE06's gap was 0.9 to 2.2 eV wider than the measured one.", "Coordinates of k are in the reciprocal axes of the conventional cell.", "The remaining notes are on the crystal's structure and ground state.", "The crystal's structure is within 0.1 Å of space group R3c.", "In our tests on oxides, the gap in r²SCAN with a U missed measured ones by 0.5 eV on average, and was about as often too wide as too narrow.", "r²SCAN+U can choose the wrong magnetic order, or give one to a crystal that really has none.", "With a U, an order of the d orbitals can distort a crystal far more than it really does."], "caution": "The crystal's structure or ground state is in some doubt; see the notes after the results.", "structure": {"cell": {"a": 14.526, "b": 8.54, "c": 8.464, "beta": 124.4}, "sites": [["Mg", "4a", 0, 0.2494, 0], ["Ti", "4a", 0.1461, 0.25, 0.8552], ["V", "4a", 0.3608, 0.2481, 0.6413], ["P", "4a", 0.1064, 0.3987, 0.456], ["P", "4a", 0.2522, 0.0446, 0.2459], ["P", "4a", 0.4005, 0.3962, 0.0448], ["O", "4a", 0.0186, 0.3261, 0.26], ["O", "4a", 0.086, 0.4223, 0.9439], ["O", "4a", 0.0961, 0.3426, 0.6192], ["O", "4a", 0.1577, 0.1491, 0.0873], ["O", "4a", 0.1939, 0.0609, 0.813], ["O", "4a", 0.2186, 0.3558, 0.4987], ["O", "4a", 0.2852, 0.3482, 0.0002], ["O", "4a", 0.3057, 0.0547, 0.6715], ["O", "4a", 0.3441, 0.1484, 0.4048], ["O", "4a", 0.4131, 0.3376, 0.8914], ["O", "4a", 0.4185, 0.4253, 0.5595], ["O", "4a", 0.486, 0.3227, 0.2439]], "relaxed_in": "r²SCAN+U (U = 1.4 eV on Ti and 1 eV on V)", "starting_structure": "a calculated one from the Materials Project"}, "values": {"refractive_index_at_long_wavelengths": 1.78, "electronic_permittivity": 3.18, "refractive_index_at_589_nm": 1.84, "refractive_index_at_589_nm_by_polarisation": {"at 52° from c": 1.81, "along b": 1.82, "at 17° from a": 1.9}, "birefringence_at_long_wavelengths": 0.051, "birefringence_at_589_nm": 0.086, "abbe_number": null, "onset_of_direct_absorption_at_1_per_μm_eV": 2.71, "onset_above_band_gap_eV": 0.1, "onset_of_direct_absorption_at_10_per_μm_eV": 3.0, "direct_absorption_at_589_nm_per_μm": 0, "efficiency_of_an_ideal_solar_cell_0.5_μm_thick_by_direct_absorption_percent": 6.9}, "ground_state": {"method": "r²SCAN+U", "program": "dft", "energy_above_hull_meV_per_atom": 9, "magnetic_order": "ferromagnetic", "kind_of_order_is_decided_in_this_method": false}, "notes_on_the_results": {"notes": ["Every transition is moved up by 1.27 eV, which makes the least direct gap 2.62 eV, as in HSE06. That is also its band gap, to within 0.02 eV.", "The transition across r²SCAN+U's least direct gap, at the zone-boundary point k = (1, 0, 0), is forbidden or nearly so: its Kane energy 2|p|²/m is under 0.01 eV. The first transition at that point whose mean Kane energy is 1 eV or more lies 2.80 eV higher.", "The polarisations' onsets lie close together: their spread, from where one reaches 1 per μm to where all do, is 0.07 eV.", "Up to 10 eV, the mean ε₂, smoothed by 0.1 eV, has peaks of 1.2 at 3.0 eV, 2.6 at 5.4 eV and 2.2 at 8.4 eV.", "The mean index rises by 0.0815 from 656 to 486 nm, for an Abbe number of 10.4, which doesn't count, since the crystal absorbs at or near those wavelengths.", "Sunlight (AM1.5G) offers 4.9 mA/cm² above the band gap of 2.61 eV, of which a film 500 nm thick on a mirror, with no reflection at its front, absorbs 3.2. With only the radiative loss of a perfect absorber with that gap, a film's efficiency would be 6.9%.", "The remaining notes are on the crystal's structure and ground state.", "The crystal's relaxation began in space group R3c with 36 atoms in the primitive cell, and didn't keep that symmetry.", "The magnetic order is undecided, since the lowest states are too close to rank with confidence.", "The gap depends on the order: in r²SCAN+U and on the same k-points, another state, with opposed spins and no net moment, has a gap that is 0.09 eV wider."]}, "run_times": {"this_property": ["HSE06 single point with band energies (36 atoms, 16 k-points, bands at 4 k-points, spin-polarised): 2.3 min on 16 vCPUs (AMD EPYC).", "r²SCAN+U single point with independent-particle optics (36 atoms, 128 k-points, 242 bands, k·p interpolation between the k-points, spin-polarised): 3.8 min on 16 vCPUs (AMD EPYC).", "r²SCAN+U single point with independent-particle optics (36 atoms, 128 k-points, 1 k-point for the optics, 65 empty bands, spin-polarised): 3.9 min on 16 vCPUs (AMD EPYC).", "Together these used 2.7 vCPU-hours."]}}